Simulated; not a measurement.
{"material": "Ti₂AlN on GaAs(001)", "family": "semiconductors under one contact", "design": {"semiconductor": "GaAs", "face": "(001)", "contact": "Ti2AlN"}, "name": "Ti₂AlN on GaAs(001)", "semiconductor": "GaAs", "semiconductor_face": "(001)", "contact": "Ti2AlN", "contact_structure": "MAX phase", "contact_space_group": "P6_3/mmc", "spin": "none, so any magnetic order is left out", "terminating_element": null, "segregated_element": null, "method": "Periodic cells of alternating semiconductor and contact, each with two interfaces and its own orientation of the contact, which takes the strain. The learned potential PET-MAD chose each cell's endings and arrangement. Our DFT code then relaxed all but the semiconductor's middle in r²SCAN (PAW, 480 eV). A barrier joins r²SCAN's Fermi level to the bulk's HSE06 band edges through the electrostatic potential in that middle, with spin–orbit coupling in the valence edge. It and the interface energy are means of the cell's two interfaces. The interface energy is against the bulk semiconductor and the strained contact, whose strain energy is the learned potential's, at the chemical potentials given, which are in the middle of any range that is left free, and against the pure element for any added atoms. That with no reservoir has each cell at the potentials that favour it least, of those that the two crystals allow. A relaxation has settled once its forces are under 0.12 eV/Å and the next step promises under 0.03 eV, or once they are under 0.35 eV/Å and two steps have gained under 0.03 eV.", "check_against_measurements": {"summary": "The calculated electron barriers were compared with 84 published values, for cleanly laid metals and a few silicides on 16 semiconductors, and their difference between two semiconductors under one contact was 0.42 eV off (root mean square), or 0.38 eV without two partly finished cases. Diamond, SiC, GaN and ZnO were then set aside, as their barriers had been 0.6 to 1.2 eV off in separate checks of changing the contact, and on the other eleven it was 0.30 eV off, against 0.58 eV for predicting none, with barriers that were 0.16 eV too low on average, and nearly 0.4 eV on ZnS, ZnTe and CdTe. The difference between two contacts on one III–V crystal was worse than predicting none, and so was that between two nitrides or other such compounds on Si or Ge. On Ge, counting a later comparison, six of the seven contacts that were calculated under 0.35 eV measure 0.49 to 0.60. The ordered alloys, InAs, GaSb, AlSb, AlP, BP, BAs, BeTe, CdSe, the polar faces of CdS, compound contacts on any of these but Si and Ge, hole barriers, interface energies and the effect of changing the face are unchecked.", "properties": {"electron barrier": {"bar": "missed, with an error in a change of 0.42 eV, against a bar of 0.40 and 1.50 for predicting no change, once two partly finished cases are counted", "least_change_taken_as_resolved": "0.45 eV"}}, "failed": {"a barrier's change between two contacts on one III–V crystal": "an error in a change of 0.22 eV, against a bar of 0.40 and 0.17 for predicting no change", "a barrier's change between two nitrides or other such compounds on Si or Ge": "an error in a change of 0.36 eV, against a bar of 0.40 and 0.26 for predicting no change"}}, "notes": ["arsenic's chemical potential is against its layers as r²SCAN relaxed them, which lie much further apart than in grey arsenic", "every interface is clean and at 0 K; the search lets the outer 3 to 4 Å of each crystal mix, which for a reactive metal can take up most or all of the contact, as that may be only 11 Å thick", "the search is short and can miss the lowest arrangement, and the barriers have no image lowering or band bending", "the k-mesh is shifted to leave out the zone's centre, so states at a band's very edge aren't sampled; a negative barrier means that the Fermi level lies in the band, and its size is rough", "VASP supplied the band edges' small steps from the k-mesh to the true extrema, and the spin–orbit shift"], "caution": "Some of these results are doubtful; see the notes after them.", "electron_barrier_eV": 0.48, "hole_barrier_eV": 0.75, "hse06_band_gap_eV": 1.23, "interface_energy_J_per_m2": -0.36, "interface_energy_with_no_reservoir_J_per_m2": 1.88, "values_are": "means over the cells", "cells_without_a_result": 0, "barrier_standard_error_eV": 0.1, "barrier_standard_error_is": "from the 0.14 eV by which such a contact's cells usually scatter", "chemical_potentials_against_the_elements_eV": {"Ga": -0.45, "As": -0.45, "Ti": -0.86, "Al": -1.73, "N": -1.73}, "cells": [{"contact_face": "(0001)", "contact_strains_percent": [0.8, -3.0], "area_angstrom2": 112.5, "formula": "Al30As65Ga56N45Ti91", "electron_barrier_eV": 0.5, "hole_barrier_eV": 0.73, "interface_energy_J_per_m2": -0.38, "k_mesh": [4, 2, 1], "largest_force_eV_per_angstrom": 0.06, "relaxation_settled": true, "thickest_mixed_layer_angstrom": 0.3, "contact_atoms": 166, "contact_atoms_over_3.6_angstrom_from_the_semiconductors": 114, "structure_from_the_learned_potential": {"lattice_angstrom": [[4.01, 8.019, 0.0], [-12.029, 4.01, 0.0], [1.806, 2.213, 42.927]], "species": ["Ti", "Ti", "Ti", "Ti", "Ti", "Ti", "Ti", "Ti", "Ti", "Ti", "Ti", "Ti", "Ti", "Ti", "Ti", "N", "N", "N", "N", "N", "N", "N", "N", "N", "N", "N", "N", "N", "N", "N", "Ti", "Ti", "Ti", "Ti", "Ti", "Ti", "Ti", "Ti", "Ti", "Ti", "Ti", "Ti", "Ti", "Ti", "Ti", "As", "As", "As", "As", "As", "As", "As", "As", "Ga", "Ga", "Ga", "Ga", "Ga", "Ga", "Ga", "As", "As", "As", "As", "As", "As", "As", "Ga", "Ga", "Ga", "Ga", "Ga", "Ga", "Ga", "As", "As", "As", "As", "As", "As", "As", "Ga", "Ga", "Ga", "Ga", "Ga", "Ga", "Ga", "As", "As", "As", "As", "As", "As", "As", "Ga", "Ga", "Ga", "Ga", "Ga", "Ga", "Ga", "As", "As", "As", "As", "As", "As", "As", "Ga", "Ga", "Ga", "Ga", "Ga", "Ga", "Ga", "As", "As", "As", "As", "As", "As", "As", "Ga", "Ga", "Ga", "Ga", "Ga", "Ga", "Ga", "As", "As", "As", "As", "As", "As", "As", "Ga", "Ga", "Ga", "Ga", "Ga", "Ga", "Ga", "As", "As", "As", "As", "As", "As", "As", "Ga", "Ga", "Ga", "Ga", "Ga", "Ga", "Ga", "Ti", "As", "As", "As", "As", "As", "As", "As", "As", "Ti", "Ti", "Ti", "Ti", "Ti", "Ti", "Ti", "Ti", "Ti", "Ti", "Ti", "Ti", "Ti", "Ti", "Ti", "N", "N", "N", "N", "N", "N", "N", "N", "N", "N", "N", "N", "N", "N", "N", "Ti", "Ti", "Ti", "Ti", "Ti", "Ti", "Ti", "Ti", "Ti", "Ti", "Ti", "Ti", "Ti", "Ti", "Ti", "Al", "Al", "Al", "Al", "Al", "Al", "Al", "Al", "Al", "Al", "Al", "Al", "Al", "Al", "Al", "Ti", "Ti", "Ti", "Ti", "Ti", "Ti", "Ti", "Ti", "Ti", "Ti", "Ti", "Ti", "Ti", "Ti", "Ti", "N", "N", "N", "N", "N", "N", "N", "N", "N", "N", "N", "N", "N", "N", "N", "Ti", "Ti", "Ti", "Ti", "Ti", "Ti", "Ti", "Ti", "Ti", "Ti", "Ti", "Ti", "Ti", "Ti", "Ti", "Al", "Al", "Al", "Al", "Al", "Al", "Al", "Al", "Al", "Al", "Al", "Al", "Al", "Al", "Al"], "cartesian_positions_angstrom": [[0.325, 4.433, -15.852], [-2.645, 4.189, -15.823], [-10.112, 6.058, -15.826], [-1.309, 6.9, -15.819], [1.651, 7.153, -15.82], [-8.766, 8.712, -15.815], [-7.436, 11.387, -15.802], [-8.508, 3.623, -15.792], [-1.037, 1.782, -15.793], [-7.171, 6.329, -15.778], [-5.576, 3.922, -15.774], [-4.247, 6.612, -15.771], [-3.955, 1.528, -15.762], [-5.822, 8.992, -15.751], [-2.88, 9.27, -15.746], [-1.215, 5.167, -14.754], [-10.035, 4.324, -14.691], [1.743, 5.41, -14.694], [-4.168, 4.933, -14.639], [-7.341, 9.705, -14.638], [-7.107, 4.632, -14.632], [0.408, 2.752, -14.646], [3.065, 8.113, -14.62], [-8.715, 7.031, -14.622], [0.138, 7.873, -14.614], [-2.542, 2.508, -14.594], [-4.413, 9.976, -14.586], [-2.809, 7.585, -14.578], [-5.772, 7.297, -14.561], [-5.469, 2.236, -14.57], [0.219, 6.133, -13.622], [3.137, 6.394, -13.528], [-8.66, 5.307, -13.509], [-2.71, 5.862, -13.503], [0.512, 1.048, -13.507], [-1.105, 3.511, -13.496], [-4.06, 3.272, -13.463], [-7.014, 2.958, -13.429], [-7.319, 8.02, -13.411], [1.799, 3.717, -13.432], [-5.719, 5.612, -13.381], [-4.328, 8.253, -13.381], [-1.346, 8.573, -13.388], [-5.939, 10.674, -13.318], [-2.42, 0.803, -13.314], [1.449, 6.904, -11.669], [-1.002, 5.264, -11.663], [-7.776, 6.336, -11.474], [-0.424, 2.067, -11.473], [-4.163, 6.313, -11.434], [-7.669, 9.719, -11.414], [-4.009, 9.848, -11.391], [-4.116, 1.94, -11.385], [-10.043, 4.884, -11.172], [-2.054, 9.926, -9.918], [-6.032, 6.001, -9.838], [-2.177, 1.928, -9.794], [-2.284, 5.934, -9.765], [-5.87, 9.919, -9.764], [2.37, 5.961, -9.669], [-10.016, 4.093, -8.737], [-10.017, 7.789, -8.746], [-6.005, 3.948, -8.545], [-1.998, 7.966, -8.472], [-2.096, 3.946, -8.413], [-6.009, 7.949, -8.39], [2.086, 8.005, -8.377], [0.108, 4.036, -7.196], [-8.05, 4.064, -7.187], [-8.157, 8.025, -7.138], [-11.929, 4.079, -7.072], [0.029, 7.959, -7.037], [-3.997, 8.011, -7.021], [-4.061, 3.973, -7.012], [0.031, 2.064, -5.686], [0.001, 5.964, -5.67], [-8.033, 6.024, -5.698], [-8.003, 10.037, -5.706], [-4.025, 1.962, -5.65], [-4.014, 5.997, -5.643], [-4.019, 10.073, -5.706], [-6.015, 10.024, -4.253], [-10.024, 6.015, -4.253], [-6.015, 2.005, -4.253], [-6.015, 6.015, -4.253], [2.005, 6.015, -4.253], [-2.005, 2.005, -4.253], [-2.005, 6.015, -4.253], [-10.024, 4.01, -2.835], [2.005, 4.01, -2.835], [-6.015, 4.01, -2.835], [-6.015, 8.019, -2.835], [2.005, 8.019, -2.835], [-2.005, 4.01, -2.835], [-2.005, 8.019, -2.835], [-4.01, 8.019, -1.418], [-8.019, 4.01, -1.418], [0.0, 8.019, -1.418], [-4.01, 4.01, -1.418], [-8.019, 8.019, -1.418], [0.0, 0.0, -1.418], [0.0, 4.01, -1.418], [-4.01, 10.024, 0.0], [-8.019, 6.015, 0.0], [-4.01, 2.005, 0.0], [-4.01, 6.015, 0.0], [-8.019, 10.024, 0.0], [0.0, 2.005, 0.0], [0.0, 6.015, 0.0], [-2.005, 6.015, 1.418], [-6.015, 2.005, 1.418], [2.005, 6.015, 1.418], [-2.005, 2.005, 1.418], [-6.015, 6.015, 1.418], [-6.015, 10.024, 1.418], [-10.024, 6.015, 1.418], [-2.005, 8.019, 2.835], [-6.015, 4.01, 2.835], [2.005, 8.019, 2.835], [-2.005, 4.01, 2.835], [-6.015, 8.019, 2.835], [-10.024, 4.01, 2.835], [2.005, 4.01, 2.835], [0.0, 4.01, 4.253], [0.0, 8.019, 4.253], [-8.019, 8.019, 4.253], [0.0, 0.0, 4.253], [-4.01, 4.01, 4.253], [-4.01, 8.019, 4.253], [-8.019, 4.01, 4.253], [0.026, 6.038, 5.695], [-4.001, 1.989, 5.708], [-8.084, 10.04, 5.638], [0.008, 1.996, 5.646], [-3.964, 6.026, 5.715], [-3.976, 10.008, 5.712], [-8.013, 6.002, 5.656], [-6.077, 10.034, 6.971], [-6.016, 6.024, 7.056], [-10.023, 6.047, 7.045], [-1.956, 1.858, 7.098], [-1.937, 6.044, 7.159], [2.012, 6.175, 7.166], [-1.965, 9.94, 7.194], [-1.816, 3.942, 8.42], [-9.976, 8.058, 8.432], [-6.211, 8.067, 8.412], [-10.234, 3.997, 8.42], [-6.031, 4.009, 8.492], [1.709, 8.072, 8.695], [-2.023, 7.962, 8.776], [-3.79, 4.088, 9.743], [-4.264, 8.078, 9.749], [-8.33, 3.95, 9.795], [0.165, 4.032, 9.905], [3.811, 8.07, 9.887], [-8.107, 7.993, 9.966], [-1.044, 7.885, 11.126], [-6.19, 3.971, 11.156], [-4.925, 6.326, 11.402], [-3.889, 9.885, 11.387], [-8.206, 5.928, 11.392], [0.713, 5.957, 11.406], [0.26, 2.08, 11.417], [-7.983, 10.052, 11.432], [-2.431, 5.483, 11.532], [-4.082, 2.435, 11.553], [-5.309, 8.542, 13.368], [-8.282, 8.211, 13.364], [0.732, 3.985, 13.38], [2.129, 6.633, 13.391], [-2.385, 8.892, 13.419], [-2.231, 3.707, 13.417], [-9.699, 5.625, 13.423], [-0.867, 6.428, 13.439], [-6.654, 5.858, 13.466], [0.508, 9.041, 13.516], [-6.953, 10.943, 13.504], [-8.013, 3.237, 13.535], [-0.595, 1.286, 13.552], [-3.744, 6.16, 13.618], [-5.117, 3.476, 13.654], [2.2, 4.955, 14.533], [-6.877, 9.239, 14.578], [-0.755, 4.707, 14.586], [0.595, 7.345, 14.634], [-8.23, 6.574, 14.633], [-3.938, 9.544, 14.656], [3.548, 7.614, 14.648], [0.828, 2.305, 14.65], [-2.096, 2.022, 14.664], [-9.558, 3.936, 14.66], [-2.334, 7.151, 14.67], [-3.664, 4.45, 14.698], [-5.277, 6.875, 14.699], [-5.006, 1.759, 14.711], [-6.627, 4.201, 14.764], [-9.762, 7.306, 15.765], [0.687, 5.66, 15.769], [-8.418, 9.931, 15.768], [-6.814, 7.578, 15.782], [-0.673, 3.026, 15.796], [-5.475, 10.231, 15.796], [2.016, 8.322, 15.812], [-3.856, 7.865, 15.828], [-11.086, 4.619, 15.817], [-8.164, 4.916, 15.826], [-0.918, 8.081, 15.831], [-2.233, 5.414, 15.835], [-3.581, 2.742, 15.856], [-6.543, 2.473, 15.87], [-5.192, 5.178, 15.88], [0.757, 3.994, 18.043], [2.092, 6.645, 18.041], [-0.832, 6.389, 18.057], [-3.774, 6.147, 18.072], [-0.585, 1.319, 18.053], [0.496, 9.058, 18.067], [-2.45, 8.8, 18.074], [-5.4, 8.546, 18.054], [-8.343, 8.271, 18.041], [-2.172, 3.732, 18.067], [-5.124, 3.461, 18.083], [-8.084, 3.191, 18.065], [-7.007, 10.932, 18.046], [-6.737, 5.886, 18.065], [-9.681, 5.614, 18.052], [-9.75, 7.29, 20.297], [-8.414, 9.96, 20.296], [0.678, 5.684, 20.299], [-2.263, 5.421, 20.302], [-11.086, 4.615, 20.293], [2.015, 8.355, 20.298], [-0.927, 8.091, 20.304], [-3.871, 7.828, 20.304], [-6.811, 7.56, 20.301], [-0.658, 3.012, 20.299], [-3.599, 2.745, 20.302], [-6.544, 2.48, 20.302], [-5.476, 10.23, 20.298], [-5.205, 5.156, 20.3], [-8.148, 4.886, 20.298], [2.198, 4.976, 21.473], [3.536, 7.649, 21.472], [0.594, 7.382, 21.475], [-2.349, 7.118, 21.477], [0.863, 2.302, 21.47], [-2.078, 2.035, 21.472], [-5.021, 1.77, 21.475], [-3.953, 9.523, 21.476], [-6.892, 9.254, 21.474], [-0.742, 4.71, 21.473], [-3.684, 4.444, 21.475], [-6.624, 4.177, 21.474], [-9.564, 3.908, 21.471], [-5.289, 6.85, 21.476], [-8.228, 6.58, 21.472], [0.781, 3.996, 22.647], [2.117, 6.67, 22.647], [-0.826, 6.405, 22.651], [-3.766, 6.138, 22.653], [-0.555, 1.325, 22.648], [0.512, 9.08, 22.651], [-2.43, 8.813, 22.654], [-5.368, 8.543, 22.653], [-8.308, 8.272, 22.649], [-2.16, 3.732, 22.648], [-5.102, 3.465, 22.651], [-8.04, 3.196, 22.65], [-6.969, 10.948, 22.647], [-6.705, 5.868, 22.652], [-9.644, 5.6, 22.648], [-9.727, 7.292, 24.882], [-8.374, 9.965, 24.87], [0.694, 5.685, 24.875], [-2.247, 5.426, 24.888], [-11.055, 4.624, 24.88], [2.04, 8.38, 24.874], [-0.913, 8.113, 24.886], [-3.843, 7.837, 24.901], [-6.775, 7.559, 24.887], [-0.636, 3.031, 24.888], [-3.575, 2.772, 24.892], [-6.511, 2.495, 24.903], [-5.431, 10.239, 24.892], [-5.177, 5.153, 24.896], [-8.116, 4.878, 24.894]]}, "structure_relaxed_in_r2scan": {"lattice_angstrom": [[4.01, 8.019, 0.0], [-12.029, 4.01, 0.0], [1.798, 2.212, 42.964]], "species": ["Ti", "Ti", "Ti", "Ti", "Ti", "Ti", "Ti", "Ti", "Ti", "Ti", "Ti", "Ti", "Ti", "Ti", "Ti", "N", "N", "N", "N", "N", "N", "N", "N", "N", "N", "N", "N", "N", "N", "N", "Ti", "Ti", "Ti", "Ti", "Ti", "Ti", "Ti", "Ti", "Ti", "Ti", "Ti", "Ti", "Ti", "Ti", "Ti", "As", "As", "As", "As", "As", "As", "As", "As", "Ga", "Ga", "Ga", "Ga", "Ga", "Ga", "Ga", "As", "As", "As", "As", "As", "As", "As", "Ga", "Ga", "Ga", "Ga", "Ga", "Ga", "Ga", "As", "As", "As", "As", "As", "As", "As", "Ga", "Ga", "Ga", "Ga", "Ga", "Ga", "Ga", "As", "As", "As", "As", "As", "As", "As", "Ga", "Ga", "Ga", "Ga", "Ga", "Ga", "Ga", "As", "As", "As", "As", "As", "As", "As", "Ga", "Ga", "Ga", "Ga", "Ga", "Ga", "Ga", "As", "As", "As", "As", "As", "As", "As", "Ga", "Ga", "Ga", "Ga", "Ga", "Ga", "Ga", "As", "As", "As", "As", "As", "As", "As", "Ga", "Ga", "Ga", "Ga", "Ga", "Ga", "Ga", "As", "As", "As", "As", "As", "As", "As", "Ga", "Ga", "Ga", "Ga", "Ga", "Ga", "Ga", "Ti", "As", "As", "As", "As", "As", "As", "As", "As", "Ti", "Ti", "Ti", "Ti", "Ti", "Ti", "Ti", "Ti", "Ti", "Ti", "Ti", "Ti", "Ti", "Ti", "Ti", "N", "N", "N", "N", "N", "N", "N", "N", "N", "N", "N", "N", "N", "N", "N", "Ti", "Ti", "Ti", "Ti", "Ti", "Ti", "Ti", "Ti", "Ti", "Ti", "Ti", "Ti", "Ti", "Ti", "Ti", "Al", "Al", "Al", "Al", "Al", "Al", "Al", "Al", "Al", "Al", "Al", "Al", "Al", "Al", "Al", "Ti", "Ti", "Ti", "Ti", "Ti", "Ti", "Ti", "Ti", "Ti", "Ti", "Ti", "Ti", "Ti", "Ti", "Ti", "N", "N", "N", "N", "N", "N", "N", "N", "N", "N", "N", "N", "N", "N", "N", "Ti", "Ti", "Ti", "Ti", "Ti", "Ti", "Ti", "Ti", "Ti", "Ti", "Ti", "Ti", "Ti", "Ti", "Ti", "Al", "Al", "Al", "Al", "Al", "Al", "Al", "Al", "Al", "Al", "Al", "Al", "Al", "Al", "Al"], "cartesian_positions_angstrom": [[0.319, 4.438, -15.873], [-2.643, 4.192, -15.836], [-10.106, 6.055, -15.828], [-1.304, 6.888, -15.839], [1.651, 7.153, -15.807], [-8.758, 8.725, -15.835], [-7.436, 11.395, -15.801], [-8.51, 3.629, -15.784], [-1.028, 1.783, -15.79], [-7.172, 6.33, -15.776], [-5.574, 3.924, -15.774], [-4.238, 6.607, -15.778], [-3.95, 1.531, -15.781], [-5.818, 9.005, -15.758], [-2.883, 9.269, -15.771], [-1.214, 5.161, -14.736], [-10.029, 4.318, -14.654], [1.745, 5.405, -14.704], [-4.167, 4.927, -14.635], [-7.342, 9.71, -14.626], [-7.108, 4.63, -14.6], [0.418, 2.758, -14.658], [3.079, 8.117, -14.602], [-8.711, 7.038, -14.632], [0.134, 7.876, -14.634], [-2.548, 2.506, -14.587], [-4.397, 9.982, -14.578], [-2.808, 7.584, -14.592], [-5.761, 7.299, -14.56], [-5.466, 2.223, -14.579], [0.208, 6.132, -13.608], [3.138, 6.394, -13.5], [-8.67, 5.326, -13.488], [-2.712, 5.855, -13.509], [0.536, 1.058, -13.484], [-1.098, 3.492, -13.502], [-4.068, 3.267, -13.466], [-6.998, 2.944, -13.4], [-7.327, 8.025, -13.435], [1.806, 3.736, -13.446], [-5.709, 5.611, -13.396], [-4.317, 8.267, -13.409], [-1.342, 8.554, -13.42], [-5.941, 10.653, -13.303], [-2.423, 0.801, -13.338], [1.41, 6.879, -11.645], [-0.998, 5.238, -11.658], [-7.699, 6.325, -11.486], [-0.516, 1.997, -11.488], [-4.126, 6.387, -11.436], [-7.682, 9.7, -11.397], [-4.036, 9.863, -11.374], [-4.167, 1.909, -11.39], [-10.033, 4.832, -11.194], [-2.075, 9.961, -9.913], [-5.975, 6.0, -9.85], [-2.233, 1.933, -9.804], [-2.285, 5.954, -9.771], [-5.884, 9.901, -9.761], [2.396, 5.961, -9.654], [-10.023, 4.078, -8.723], [-10.02, 7.783, -8.724], [-6.002, 3.961, -8.518], [-2.002, 7.986, -8.461], [-2.106, 3.951, -8.412], [-6.01, 7.935, -8.376], [2.071, 8.014, -8.363], [0.099, 4.029, -7.192], [-8.06, 4.062, -7.18], [-8.154, 8.019, -7.127], [-11.927, 4.086, -7.071], [0.017, 7.962, -7.034], [-3.997, 8.014, -7.012], [-4.06, 3.97, -7.003], [0.024, 2.067, -5.674], [-0.005, 5.965, -5.665], [-8.031, 6.022, -5.684], [-8.005, 10.041, -5.699], [-4.023, 1.962, -5.641], [-4.013, 5.997, -5.635], [-4.018, 10.074, -5.693], [-6.015, 10.024, -4.253], [-10.024, 6.015, -4.253], [-6.015, 2.005, -4.253], [-6.015, 6.015, -4.253], [2.005, 6.015, -4.253], [-2.005, 2.005, -4.253], [-2.005, 6.015, -4.253], [-10.024, 4.01, -2.835], [2.005, 4.01, -2.835], [-6.015, 4.01, -2.835], [-6.015, 8.019, -2.835], [2.005, 8.019, -2.835], [-2.005, 4.01, -2.835], [-2.005, 8.019, -2.835], [-4.01, 8.019, -1.418], [-8.019, 4.01, -1.418], [0.0, 8.019, -1.418], [-4.01, 4.01, -1.418], [-8.019, 8.019, -1.418], [0.0, 0.0, -1.418], [0.0, 4.01, -1.418], [-4.01, 10.024, 0.0], [-8.019, 6.015, 0.0], [-4.01, 2.005, 0.0], [-4.01, 6.015, 0.0], [-8.019, 10.024, 0.0], [0.0, 2.005, 0.0], [0.0, 6.015, 0.0], [-2.005, 6.015, 1.418], [-6.015, 2.005, 1.418], [2.005, 6.015, 1.418], [-2.005, 2.005, 1.418], [-6.015, 6.015, 1.418], [-6.015, 10.024, 1.418], [-10.024, 6.015, 1.418], [-2.005, 8.019, 2.835], [-6.015, 4.01, 2.835], [2.005, 8.019, 2.835], [-2.005, 4.01, 2.835], [-6.015, 8.019, 2.835], [-10.024, 4.01, 2.835], [2.005, 4.01, 2.835], [0.0, 4.01, 4.253], [0.0, 8.019, 4.253], [-8.019, 8.019, 4.253], [0.0, 0.0, 4.253], [-4.01, 4.01, 4.253], [-4.01, 8.019, 4.253], [-8.019, 4.01, 4.253], [0.031, 6.036, 5.682], [-3.993, 1.988, 5.692], [-8.085, 10.039, 5.627], [-0.002, 1.999, 5.648], [-3.968, 6.029, 5.696], [-3.99, 10.006, 5.694], [-8.026, 6.005, 5.645], [-6.085, 10.034, 6.974], [-6.023, 6.028, 7.033], [-10.032, 6.035, 7.047], [-1.966, 1.87, 7.116], [-1.937, 6.049, 7.139], [2.017, 6.171, 7.159], [-1.973, 9.91, 7.15], [-1.878, 3.969, 8.427], [-10.007, 8.056, 8.418], [-6.221, 8.061, 8.39], [-10.221, 3.992, 8.432], [-6.056, 3.989, 8.403], [1.72, 8.06, 8.697], [-2.018, 7.964, 8.747], [-3.908, 4.194, 9.7], [-4.262, 8.067, 9.737], [-8.25, 3.929, 9.733], [0.127, 4.094, 9.918], [3.821, 8.081, 9.933], [-8.125, 7.936, 9.959], [-1.104, 7.977, 11.158], [-6.176, 4.014, 11.208], [-4.925, 6.342, 11.38], [-3.75, 9.828, 11.359], [-8.235, 5.88, 11.371], [0.749, 6.009, 11.384], [0.264, 2.135, 11.401], [-7.953, 9.999, 11.391], [-2.385, 5.523, 11.525], [-3.974, 2.539, 11.545], [-5.311, 8.534, 13.348], [-8.286, 8.211, 13.369], [0.741, 3.988, 13.386], [2.128, 6.635, 13.386], [-2.418, 8.865, 13.46], [-2.199, 3.707, 13.404], [-9.682, 5.641, 13.435], [-0.856, 6.43, 13.446], [-6.65, 5.862, 13.436], [0.52, 9.05, 13.469], [-6.957, 10.937, 13.467], [-7.989, 3.219, 13.508], [-0.58, 1.287, 13.533], [-3.744, 6.163, 13.601], [-5.105, 3.476, 13.641], [2.203, 4.958, 14.542], [-6.882, 9.242, 14.571], [-0.743, 4.707, 14.591], [0.604, 7.355, 14.616], [-8.228, 6.574, 14.62], [-3.943, 9.538, 14.648], [3.552, 7.61, 14.631], [0.83, 2.298, 14.64], [-2.091, 2.016, 14.636], [-9.558, 3.934, 14.607], [-2.336, 7.145, 14.674], [-3.656, 4.447, 14.686], [-5.28, 6.878, 14.676], [-5.003, 1.746, 14.684], [-6.623, 4.201, 14.741], [-9.756, 7.297, 15.778], [0.686, 5.669, 15.759], [-8.412, 9.934, 15.758], [-6.807, 7.572, 15.777], [-0.672, 3.024, 15.797], [-5.475, 10.234, 15.78], [2.017, 8.327, 15.804], [-3.859, 7.857, 15.842], [-11.077, 4.616, 15.812], [-8.16, 4.906, 15.811], [-0.913, 8.077, 15.83], [-2.234, 5.413, 15.836], [-3.574, 2.734, 15.853], [-6.535, 2.473, 15.867], [-5.192, 5.177, 15.875], [0.732, 3.985, 18.046], [2.072, 6.643, 18.044], [-0.847, 6.388, 18.065], [-3.793, 6.145, 18.078], [-0.614, 1.318, 18.054], [0.474, 9.05, 18.07], [-2.47, 8.789, 18.079], [-5.425, 8.535, 18.058], [-8.362, 8.257, 18.044], [-2.196, 3.726, 18.074], [-5.149, 3.452, 18.082], [-8.105, 3.186, 18.063], [-7.032, 10.923, 18.047], [-6.759, 5.876, 18.065], [-9.701, 5.606, 18.057], [-9.746, 7.289, 20.303], [-8.409, 9.96, 20.306], [0.682, 5.686, 20.308], [-2.258, 5.423, 20.315], [-11.082, 4.616, 20.3], [2.018, 8.355, 20.307], [-0.925, 8.091, 20.316], [-3.868, 7.828, 20.312], [-6.809, 7.559, 20.308], [-0.654, 3.011, 20.305], [-3.596, 2.744, 20.311], [-6.54, 2.478, 20.309], [-5.47, 10.232, 20.31], [-5.201, 5.154, 20.308], [-8.143, 4.886, 20.307], [2.201, 4.973, 21.485], [3.538, 7.645, 21.484], [0.596, 7.38, 21.488], [-2.349, 7.115, 21.492], [0.865, 2.299, 21.484], [-2.077, 2.033, 21.485], [-5.021, 1.768, 21.489], [-3.952, 9.521, 21.491], [-6.89, 9.251, 21.485], [-0.74, 4.708, 21.487], [-3.683, 4.442, 21.487], [-6.622, 4.175, 21.487], [-9.563, 3.905, 21.484], [-5.288, 6.846, 21.489], [-8.226, 6.576, 21.486], [0.78, 3.993, 22.659], [2.116, 6.668, 22.666], [-0.828, 6.402, 22.669], [-3.77, 6.134, 22.668], [-0.557, 1.323, 22.659], [0.511, 9.076, 22.667], [-2.433, 8.809, 22.67], [-5.372, 8.54, 22.668], [-8.31, 8.27, 22.662], [-2.162, 3.728, 22.662], [-5.104, 3.463, 22.665], [-8.042, 3.195, 22.667], [-6.971, 10.945, 22.661], [-6.706, 5.866, 22.671], [-9.647, 5.597, 22.663], [-9.701, 7.289, 24.911], [-8.349, 9.958, 24.895], [0.711, 5.684, 24.901], [-2.231, 5.423, 24.909], [-11.036, 4.626, 24.906], [2.062, 8.377, 24.899], [-0.885, 8.103, 24.906], [-3.821, 7.827, 24.923], [-6.757, 7.553, 24.916], [-0.614, 3.03, 24.911], [-3.551, 2.774, 24.909], [-6.486, 2.503, 24.925], [-5.402, 10.245, 24.918], [-5.162, 5.157, 24.922], [-8.097, 4.884, 24.923]]}}, {"contact_face": "(0001)", "contact_strains_percent": [5.9, -1.1], "area_angstrom2": 96.5, "formula": "Al24As55Ga48N37Ti73", "electron_barrier_eV": 0.46, "hole_barrier_eV": 0.77, "interface_energy_J_per_m2": -0.33, "rough_electron_barriers_at_the_semiconductors_upper_and_lower_faces_from_the_field_in_its_middle_eV": [0.4, 0.52], "k_mesh": [4, 4, 1], "largest_force_eV_per_angstrom": 0.091, "relaxation_settled": true, "thickest_mixed_layer_angstrom": 0.5, "contact_atoms": 134, "contact_atoms_over_3.6_angstrom_from_the_semiconductors": 85, "structure_from_the_learned_potential": {"lattice_angstrom": [[4.01, 8.019, 0.0], [-8.019, 8.019, 0.0], [-2.955, 4.167, 42.336]], "species": ["Ti", "Ti", "Ti", "Ti", "Ti", "Ti", "Ti", "Ti", "Ti", "Ti", "Ti", "Ti", "N", "N", "N", "N", "N", "N", "N", "N", "N", "N", "N", "N", "Ti", "Ti", "Ti", "Ti", "Ti", "Ti", "Ti", "Ti", "Ti", "Ti", "Ti", "Ti", "As", "As", "As", "As", "As", "As", "Ga", "Ga", "Ti", "Ga", "Ga", "Ga", "Ga", "As", "As", "As", "As", "As", "As", "Ga", "Ga", "Ga", "Ga", "Ga", "Ga", "As", "As", "As", "As", "As", "As", "Ga", "Ga", "Ga", "Ga", "Ga", "Ga", "As", "As", "As", "As", "As", "As", "Ga", "Ga", "Ga", "Ga", "Ga", "Ga", "As", "As", "As", "As", "As", "As", "Ga", "Ga", "Ga", "Ga", "Ga", "Ga", "As", "As", "As", "As", "As", "As", "Ga", "Ga", "Ga", "Ga", "Ga", "Ga", "As", "As", "As", "As", "As", "As", "Ga", "Ga", "Ga", "Ga", "Ga", "Ga", "As", "As", "As", "As", "As", "As", "Ga", "Ga", "Ga", "Ga", "Ga", "Ga", "As", "As", "As", "As", "As", "As", "As", "N", "Ti", "Ti", "Ti", "Ti", "Ti", "Ti", "Ti", "Ti", "Ti", "Ti", "Ti", "Ti", "N", "N", "N", "N", "N", "N", "N", "N", "N", "N", "N", "N", "Ti", "Ti", "Ti", "Ti", "Ti", "Ti", "Ti", "Ti", "Ti", "Ti", "Ti", "Ti", "Al", "Al", "Al", "Al", "Al", "Al", "Al", "Al", "Al", "Al", "Al", "Al", "Ti", "Ti", "Ti", "Ti", "Ti", "Ti", "Ti", "Ti", "Ti", "Ti", "Ti", "Ti", "N", "N", "N", "N", "N", "N", "N", "N", "N", "N", "N", "N", "Ti", "Ti", "Ti", "Ti", "Ti", "Ti", "Ti", "Ti", "Ti", "Ti", "Ti", "Ti", "Al", "Al", "Al", "Al", "Al", "Al", "Al", "Al", "Al", "Al", "Al", "Al"], "cartesian_positions_angstrom": [[2.247, 9.534, -15.618], [-0.763, 9.56, -15.603], [-0.44, 4.248, -15.606], [-3.441, 4.243, -15.588], [-2.44, 12.219, -15.581], [-6.797, 9.544, -15.575], [-2.1, 6.886, -15.562], [-3.789, 9.555, -15.557], [-5.445, 12.231, -15.563], [0.918, 6.891, -15.553], [-4.106, 14.888, -15.543], [-5.128, 6.896, -15.521], [-1.896, 3.376, -14.548], [1.093, 3.328, -14.491], [-2.212, 8.666, -14.467], [-0.87, 11.33, -14.465], [0.804, 8.681, -14.466], [-0.556, 5.997, -14.453], [-3.544, 5.998, -14.444], [-3.881, 11.29, -14.438], [-0.235, 0.634, -14.426], [2.461, 5.98, -14.411], [-5.26, 8.672, -14.402], [-2.552, 13.999, -14.4], [-0.399, 2.473, -13.419], [0.734, 10.46, -13.4], [-3.968, 13.045, -13.332], [-4.992, 5.068, -13.325], [-5.403, 10.424, -13.308], [0.986, 5.082, -13.315], [-0.642, 7.812, -13.31], [-3.666, 7.794, -13.288], [2.358, 7.743, -13.276], [-2.285, 10.409, -13.281], [-6.764, 7.807, -13.244], [-1.994, 5.151, -13.195], [0.702, 1.744, -11.424], [-0.366, 9.676, -11.356], [-3.929, 9.68, -11.321], [-4.114, 14.442, -11.295], [-0.155, 6.174, -11.28], [-3.986, 6.143, -11.238], [-1.845, 2.876, -11.133], [-2.196, 11.678, -11.055], [-2.102, 7.98, -10.897], [1.928, 6.305, -9.798], [-6.075, 6.376, -9.785], [-5.77, 10.122, -9.666], [-2.031, 5.813, -9.487], [-2.068, 12.188, -8.668], [-1.958, 3.603, -8.681], [1.955, 8.359, -8.592], [2.033, 4.188, -8.522], [-2.007, 8.073, -8.4], [-5.979, 8.187, -8.263], [-0.023, 11.923, -7.248], [0.016, 3.958, -7.116], [-4.003, 12.088, -7.099], [3.862, 8.044, -7.096], [0.081, 7.995, -7.091], [-3.954, 7.984, -6.947], [-0.006, 1.999, -5.657], [-0.01, 5.981, -5.696], [-0.018, 10.009, -5.691], [-3.998, 5.904, -5.7], [-3.994, 10.062, -5.664], [-4.003, 14.066, -5.671], [-6.015, 6.015, -4.253], [-6.015, 10.024, -4.253], [2.005, 6.015, -4.253], [-2.005, 2.005, -4.253], [-2.005, 6.015, -4.253], [-2.005, 10.024, -4.253], [-6.015, 8.019, -2.835], [2.005, 4.01, -2.835], [2.005, 8.019, -2.835], [-2.005, 4.01, -2.835], [-2.005, 8.019, -2.835], [-2.005, 12.029, -2.835], [-4.01, 4.01, -1.418], [-4.01, 8.019, -1.418], [-4.01, 12.029, -1.418], [0.0, 0.0, -1.418], [0.0, 4.01, -1.418], [0.0, 8.019, -1.418], [-4.01, 6.015, 0.0], [-4.01, 10.024, 0.0], [-4.01, 14.034, 0.0], [0.0, 2.005, 0.0], [0.0, 6.015, 0.0], [0.0, 10.024, 0.0], [-2.005, 2.005, 1.418], [-2.005, 6.015, 1.418], [-2.005, 10.024, 1.418], [-6.015, 6.015, 1.418], [-6.015, 10.024, 1.418], [2.005, 6.015, 1.418], [-2.005, 4.01, 2.835], [-2.005, 8.019, 2.835], [-2.005, 12.029, 2.835], [-6.015, 8.019, 2.835], [2.005, 4.01, 2.835], [2.005, 8.019, 2.835], [0.0, 0.0, 4.253], [0.0, 4.01, 4.253], [0.0, 8.019, 4.253], [-4.01, 4.01, 4.253], [-4.01, 8.019, 4.253], [-4.01, 12.029, 4.253], [-0.051, 2.007, 5.675], [-0.038, 5.991, 5.687], [-0.016, 10.051, 5.663], [-3.982, 6.003, 5.696], [-3.98, 10.042, 5.682], [-3.972, 14.018, 5.682], [-6.028, 9.993, 7.005], [1.999, 5.948, 7.019], [1.939, 10.04, 7.115], [-5.966, 6.026, 7.117], [-1.969, 10.146, 7.126], [-2.015, 5.955, 7.186], [2.018, 7.951, 8.388], [-1.895, 8.094, 8.455], [1.855, 3.924, 8.449], [-5.923, 8.06, 8.482], [-2.057, 12.142, 8.674], [-2.204, 3.932, 8.699], [-4.0, 15.962, 9.791], [-3.851, 8.263, 9.846], [0.072, 7.853, 9.869], [-4.227, 12.069, 9.869], [-0.113, 3.815, 9.944], [-4.201, 4.293, 10.338], [-4.913, 14.018, 11.326], [-0.074, 5.843, 11.353], [-3.676, 10.197, 11.376], [-3.258, 6.458, 11.387], [0.348, 1.735, 11.406], [1.051, 9.379, 11.47], [-6.344, 6.598, 11.522], [-0.65, 11.868, 12.15], [0.805, 11.09, 13.281], [2.627, 8.457, 13.282], [-2.023, 11.06, 13.29], [-4.76, 5.598, 13.322], [-3.421, 8.355, 13.326], [-5.072, 11.054, 13.367], [-0.33, 8.341, 13.355], [-1.734, 5.74, 13.365], [-6.415, 8.399, 13.373], [-0.051, 3.106, 13.412], [1.361, 5.702, 13.416], [-3.685, 13.748, 13.511], [-1.49, 2.155, 14.458], [1.195, 7.5, 14.459], [-0.505, 10.141, 14.465], [-1.853, 7.481, 14.463], [-4.845, 7.486, 14.478], [-3.829, 15.536, 14.495], [-3.181, 4.82, 14.498], [-6.526, 10.196, 14.515], [-3.528, 10.154, 14.518], [-0.156, 4.855, 14.534], [-2.16, 12.794, 14.541], [-5.152, 12.826, 14.571], [-1.961, 9.25, 15.589], [1.071, 9.275, 15.597], [-1.63, 3.919, 15.605], [-3.304, 6.598, 15.61], [-0.279, 6.612, 15.616], [-4.968, 9.261, 15.625], [0.055, 1.255, 15.625], [2.734, 6.633, 15.643], [-0.611, 11.92, 15.643], [1.396, 3.931, 15.657], [-3.611, 11.908, 15.657], [-6.266, 6.602, 15.656], [-0.41, 8.387, 17.837], [1.255, 5.723, 17.852], [-5.081, 11.021, 17.857], [-3.415, 8.365, 17.841], [-1.752, 5.702, 17.838], [-0.089, 3.027, 17.849], [-6.421, 8.372, 17.852], [-4.744, 5.692, 17.848], [0.935, 11.036, 17.842], [2.592, 8.391, 17.845], [-3.743, 13.724, 17.858], [-2.064, 11.015, 17.851], [-0.28, 6.597, 20.063], [1.392, 3.923, 20.057], [-4.955, 9.265, 20.065], [-3.285, 6.593, 20.067], [-1.615, 3.922, 20.064], [0.055, 1.25, 20.065], [-6.29, 6.594, 20.063], [-0.609, 11.938, 20.064], [1.059, 9.267, 20.067], [2.73, 6.598, 20.062], [-3.617, 11.939, 20.061], [-1.948, 9.263, 20.069], [-1.834, 7.487, 21.2], [-0.162, 4.818, 21.193], [-6.512, 10.165, 21.194], [-4.84, 7.488, 21.201], [-3.169, 4.815, 21.198], [-1.499, 2.143, 21.196], [-3.838, 15.51, 21.197], [-2.166, 12.835, 21.195], [-0.496, 10.16, 21.198], [1.174, 7.489, 21.197], [-5.175, 12.838, 21.191], [-3.504, 10.162, 21.196], [-0.378, 8.38, 22.33], [1.292, 5.708, 22.325], [-5.058, 11.06, 22.323], [-3.386, 8.384, 22.332], [-1.714, 5.706, 22.329], [-0.045, 3.038, 22.323], [-6.396, 8.386, 22.327], [-4.722, 5.707, 22.332], [0.959, 11.053, 22.326], [2.627, 8.383, 22.332], [-3.721, 13.729, 22.328], [-2.049, 11.056, 22.324], [-0.248, 6.603, 24.549], [1.409, 3.934, 24.551], [-4.939, 9.311, 24.534], [-3.249, 6.603, 24.529], [-1.583, 3.919, 24.554], [0.066, 1.284, 24.546], [-6.267, 6.615, 24.529], [-0.577, 11.938, 24.542], [1.086, 9.281, 24.547], [2.746, 6.611, 24.544], [-3.587, 11.951, 24.541], [-1.909, 9.298, 24.539]]}, "structure_relaxed_in_r2scan": {"lattice_angstrom": [[4.01, 8.019, 0.0], [-8.019, 8.019, 0.0], [-2.97, 4.168, 42.339]], "species": ["Ti", "Ti", "Ti", "Ti", "Ti", "Ti", "Ti", "Ti", "Ti", "Ti", "Ti", "Ti", "N", "N", "N", "N", "N", "N", "N", "N", "N", "N", "N", "N", "Ti", "Ti", "Ti", "Ti", "Ti", "Ti", "Ti", "Ti", "Ti", "Ti", "Ti", "Ti", "As", "As", "As", "As", "As", "As", "Ga", "Ga", "Ti", "Ga", "Ga", "Ga", "Ga", "As", "As", "As", "As", "As", "As", "Ga", "Ga", "Ga", "Ga", "Ga", "Ga", "As", "As", "As", "As", "As", "As", "Ga", "Ga", "Ga", "Ga", "Ga", "Ga", "As", "As", "As", "As", "As", "As", "Ga", "Ga", "Ga", "Ga", "Ga", "Ga", "As", "As", "As", "As", "As", "As", "Ga", "Ga", "Ga", "Ga", "Ga", "Ga", "As", "As", "As", "As", "As", "As", "Ga", "Ga", "Ga", "Ga", "Ga", "Ga", "As", "As", "As", "As", "As", "As", "Ga", "Ga", "Ga", "Ga", "Ga", "Ga", "As", "As", "As", "As", "As", "As", "Ga", "Ga", "Ga", "Ga", "Ga", "Ga", "As", "As", "As", "As", "As", "As", "As", "N", "Ti", "Ti", "Ti", "Ti", "Ti", "Ti", "Ti", "Ti", "Ti", "Ti", "Ti", "Ti", "N", "N", "N", "N", "N", "N", "N", "N", "N", "N", "N", "N", "Ti", "Ti", "Ti", "Ti", "Ti", "Ti", "Ti", "Ti", "Ti", "Ti", "Ti", "Ti", "Al", "Al", "Al", "Al", "Al", "Al", "Al", "Al", "Al", "Al", "Al", "Al", "Ti", "Ti", "Ti", "Ti", "Ti", "Ti", "Ti", "Ti", "Ti", "Ti", "Ti", "Ti", "N", "N", "N", "N", "N", "N", "N", "N", "N", "N", "N", "N", "Ti", "Ti", "Ti", "Ti", "Ti", "Ti", "Ti", "Ti", "Ti", "Ti", "Ti", "Ti", "Al", "Al", "Al", "Al", "Al", "Al", "Al", "Al", "Al", "Al", "Al", "Al"], "cartesian_positions_angstrom": [[2.254, 9.536, -15.623], [-0.759, 9.559, -15.591], [-0.422, 4.24, -15.613], [-3.433, 4.237, -15.586], [-2.434, 12.204, -15.579], [-6.782, 9.538, -15.583], [-2.098, 6.881, -15.556], [-3.779, 9.554, -15.557], [-5.436, 12.228, -15.572], [0.932, 6.883, -15.571], [-4.079, 14.88, -15.551], [-5.122, 6.884, -15.543], [-1.88, 3.368, -14.528], [1.094, 3.326, -14.481], [-2.203, 8.643, -14.458], [-0.855, 11.324, -14.44], [0.812, 8.677, -14.464], [-0.535, 5.991, -14.446], [-3.54, 5.998, -14.426], [-3.875, 11.292, -14.419], [-0.227, 0.64, -14.43], [2.467, 5.988, -14.393], [-5.25, 8.67, -14.394], [-2.543, 13.977, -14.376], [-0.398, 2.471, -13.406], [0.75, 10.448, -13.384], [-3.997, 13.042, -13.323], [-4.981, 5.064, -13.314], [-5.41, 10.426, -13.314], [0.985, 5.077, -13.294], [-0.626, 7.813, -13.288], [-3.684, 7.794, -13.268], [2.354, 7.76, -13.26], [-2.279, 10.388, -13.274], [-6.767, 7.796, -13.23], [-1.974, 5.127, -13.211], [0.719, 1.711, -11.43], [-0.335, 9.655, -11.334], [-3.932, 9.725, -11.328], [-4.117, 14.392, -11.265], [-0.183, 6.167, -11.278], [-4.028, 6.169, -11.227], [-1.838, 2.968, -11.162], [-2.145, 11.636, -11.039], [-2.112, 8.002, -10.894], [1.897, 6.278, -9.82], [-6.065, 6.415, -9.778], [-5.755, 10.139, -9.679], [-2.057, 5.878, -9.444], [-2.057, 12.225, -8.655], [-1.964, 3.659, -8.668], [1.944, 8.336, -8.592], [2.02, 4.188, -8.504], [-2.015, 8.129, -8.371], [-5.993, 8.223, -8.241], [-0.013, 11.928, -7.237], [-0.0, 3.96, -7.111], [-4.0, 12.086, -7.106], [3.848, 8.045, -7.093], [0.071, 7.991, -7.09], [-3.959, 7.981, -6.943], [-0.008, 2.0, -5.648], [-0.01, 5.982, -5.683], [-0.017, 10.006, -5.678], [-4.003, 5.904, -5.687], [-3.997, 10.065, -5.658], [-4.002, 14.062, -5.665], [-6.015, 6.015, -4.253], [-6.015, 10.024, -4.253], [2.005, 6.015, -4.253], [-2.005, 2.005, -4.253], [-2.005, 6.015, -4.253], [-2.005, 10.024, -4.253], [-6.015, 8.019, -2.835], [2.005, 4.01, -2.835], [2.005, 8.019, -2.835], [-2.005, 4.01, -2.835], [-2.005, 8.019, -2.835], [-2.005, 12.029, -2.835], [-4.01, 4.01, -1.418], [-4.01, 8.019, -1.418], [-4.01, 12.029, -1.418], [0.0, 0.0, -1.418], [0.0, 4.01, -1.418], [0.0, 8.019, -1.418], [-4.01, 6.015, 0.0], [-4.01, 10.024, 0.0], [-4.01, 14.034, 0.0], [0.0, 2.005, 0.0], [0.0, 6.015, 0.0], [0.0, 10.024, 0.0], [-2.005, 2.005, 1.418], [-2.005, 6.015, 1.418], [-2.005, 10.024, 1.418], [-6.015, 6.015, 1.418], [-6.015, 10.024, 1.418], [2.005, 6.015, 1.418], [-2.005, 4.01, 2.835], [-2.005, 8.019, 2.835], [-2.005, 12.029, 2.835], [-6.015, 8.019, 2.835], [2.005, 4.01, 2.835], [2.005, 8.019, 2.835], [0.0, 0.0, 4.253], [0.0, 4.01, 4.253], [0.0, 8.019, 4.253], [-4.01, 4.01, 4.253], [-4.01, 8.019, 4.253], [-4.01, 12.029, 4.253], [-0.047, 2.007, 5.668], [-0.036, 5.996, 5.676], [-0.017, 10.05, 5.656], [-3.975, 6.003, 5.686], [-3.976, 10.044, 5.674], [-3.971, 14.017, 5.673], [-6.023, 9.994, 7.004], [2.001, 5.945, 7.017], [1.942, 10.04, 7.108], [-5.963, 6.018, 7.107], [-1.97, 10.139, 7.128], [-2.008, 5.954, 7.185], [2.001, 7.947, 8.378], [-1.908, 8.093, 8.452], [1.855, 3.931, 8.442], [-5.941, 8.052, 8.459], [-2.046, 12.136, 8.675], [-2.194, 3.935, 8.688], [-4.016, 15.954, 9.785], [-3.878, 8.276, 9.856], [0.064, 7.837, 9.893], [-4.22, 12.072, 9.879], [-0.107, 3.781, 9.97], [-4.17, 4.294, 10.357], [-4.91, 14.017, 11.315], [-0.067, 5.811, 11.337], [-3.686, 10.198, 11.371], [-3.23, 6.482, 11.388], [0.411, 1.711, 11.378], [1.054, 9.402, 11.442], [-6.327, 6.619, 11.51], [-0.633, 11.874, 12.171], [0.827, 11.098, 13.283], [2.644, 8.459, 13.269], [-2.038, 11.062, 13.288], [-4.755, 5.58, 13.308], [-3.426, 8.386, 13.317], [-5.087, 11.084, 13.353], [-0.333, 8.359, 13.352], [-1.728, 5.723, 13.362], [-6.398, 8.398, 13.37], [-0.056, 3.128, 13.37], [1.374, 5.683, 13.408], [-3.666, 13.711, 13.489], [-1.487, 2.155, 14.445], [1.19, 7.501, 14.427], [-0.512, 10.14, 14.461], [-1.856, 7.477, 14.442], [-4.845, 7.49, 14.472], [-3.817, 15.517, 14.475], [-3.179, 4.823, 14.501], [-6.531, 10.205, 14.505], [-3.544, 10.161, 14.51], [-0.153, 4.851, 14.523], [-2.159, 12.795, 14.534], [-5.154, 12.83, 14.558], [-1.968, 9.249, 15.596], [1.076, 9.281, 15.592], [-1.62, 3.918, 15.61], [-3.301, 6.61, 15.603], [-0.281, 6.617, 15.617], [-4.978, 9.266, 15.634], [0.055, 1.254, 15.62], [2.73, 6.644, 15.633], [-0.618, 11.924, 15.632], [1.396, 3.933, 15.663], [-3.619, 11.91, 15.66], [-6.263, 6.606, 15.654], [-0.445, 8.37, 17.832], [1.22, 5.702, 17.846], [-5.124, 11.011, 17.854], [-3.455, 8.355, 17.836], [-1.777, 5.679, 17.831], [-0.115, 3.006, 17.842], [-6.468, 8.358, 17.848], [-4.777, 5.67, 17.845], [0.914, 11.015, 17.835], [2.558, 8.372, 17.84], [-3.791, 13.701, 17.851], [-2.106, 10.992, 17.844], [-0.28, 6.598, 20.047], [1.394, 3.928, 20.045], [-4.956, 9.266, 20.05], [-3.285, 6.596, 20.051], [-1.612, 3.922, 20.05], [0.057, 1.25, 20.051], [-6.291, 6.596, 20.052], [-0.609, 11.938, 20.054], [1.057, 9.266, 20.049], [2.731, 6.598, 20.055], [-3.617, 11.94, 20.048], [-1.95, 9.264, 20.052], [-1.836, 7.487, 21.196], [-0.164, 4.817, 21.194], [-6.514, 10.167, 21.192], [-4.842, 7.486, 21.198], [-3.17, 4.814, 21.192], [-1.5, 2.142, 21.191], [-3.839, 15.509, 21.197], [-2.168, 12.834, 21.191], [-0.498, 10.159, 21.195], [1.171, 7.489, 21.195], [-5.176, 12.837, 21.193], [-3.507, 10.162, 21.195], [-0.387, 8.382, 22.34], [1.284, 5.708, 22.34], [-5.065, 11.059, 22.334], [-3.395, 8.383, 22.342], [-1.72, 5.704, 22.337], [-0.051, 3.038, 22.338], [-6.403, 8.387, 22.337], [-4.728, 5.704, 22.339], [0.955, 11.051, 22.339], [2.62, 8.383, 22.342], [-3.724, 13.727, 22.336], [-2.056, 11.054, 22.339], [-0.221, 6.627, 24.551], [1.436, 3.943, 24.558], [-4.908, 9.313, 24.538], [-3.223, 6.629, 24.534], [-1.556, 3.931, 24.553], [0.093, 1.292, 24.552], [-6.236, 6.642, 24.536], [-0.533, 11.949, 24.544], [1.115, 9.302, 24.552], [2.775, 6.629, 24.547], [-3.552, 11.965, 24.548], [-1.877, 9.304, 24.543]]}}], "notes_on_the_results": {"notes": ["in cells 1 and 2 the two interfaces together are rich in the semiconductor's anions, as the search could choose among a face's endings and add atoms; a real contact with fewer to draw on could have another barrier", "a negative interface energy may mean that the two crystals gain by reacting, or may come from where a free chemical potential was put in its range. The barrier is that of the arrangements found, and another search could give a different one", "the search could add or remove atoms at the chemical potentials given, as if from a reservoir, and the interface energy includes what that gained; had the two crystals been their only source, with pure elements left over, the same cells would give 1.88 J/m², or less if those elements reacted in turn", "the calculated gap is 0.2 to 0.4 eV narrower than the measured one"]}, "run_times": ["structure search with the learned potential PET-MAD, 2 runs (237 to 287 atoms): 1,269 to 2,264 s each on 16 vCPUs (AMD EPYC).", "r²SCAN relaxation in our DFT code, 2 runs (237 to 287 atoms): 256 to 447 s each on 60 vCPUs (Intel Xeon).", "r²SCAN single point in our DFT code (287 atoms): 981 s on 60 vCPUs (AMD EPYC).", "r²SCAN single point in our DFT code (237 atoms): 467 s on 60 vCPUs (Intel Xeon)."]}